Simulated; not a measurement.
{"material": "amorphous SiO₂/largely crystalline HfO₂ with an oxide layer of Bi, at 10.9×10¹⁴ cations/cm²", "family": "thinner and thicker dipole layers between amorphous silica and largely crystalline hafnia", "design": {"dopant": "Bi", "codopant": null, "share": 50, "cations": 12}, "added_cations_1e14_per_cm2": {"Bi": 10.88}, "method": "Learned potentials made this structure. NEP89 quenched the two films, and PET-MAD relaxed them, and then, with every mass set to 25 u, melted the middle of the stack at 5000 K, held it at 3200 K for 4.5 ps, cooled it to 1400 K in 9 ps and then to 100 K, and relaxed it. r²SCAN at 500 eV (PAW, Γ point, dipole correction) then relaxed it for up to 12 steps, towards 0.12 eV/Å. Atoms tagged 0 stayed where the potentials put them, and those tagged 2 moved as one body. The undoped stacks' and crystalline oxides' values were calculated beforehand in the DFT code, with the same PAW files. A threshold shift is the vacuum step of a blank, which is the same stack with a layer of HfO₂, less this stack's. The blank's layer has as many cations as this one. What HSE06 adds to the blank is taken from a blank with eight. No cell was tested for whether bonds still join the silica to the hafnia.", "check_against_measurements": "At this dose the method failed its check. With La, Al and Y, mean shifts from the blank were 0.37 V off, where predicting no shift gives 0.29, though the three came out in the measured order. From the stack with no layer, which wasn't the check's zero, they were 0.20 V off. The measured values were interpolated or scaled from other doses, and the other elements and quantities are unchecked at this one. No measured shift was compared for Bi.", "limits": "There is no silicon channel, gate metal or fixed charge, and the layer was put at the interface by hand. The potentials have no explicit long-range electrostatics. PET-MAD's energies favour large dipoles more than r²SCAN's do, so it probably exaggerates differences between layers. The slab's free faces can set its gap. The melt's height is fixed by an assumed volume for each oxide, which the added thickness mostly repeats.", "note": "This is one small glass. Its step scatters from glass to glass by 0.6 to 1.2 V, depending on the layer, so only the mean of many is a prediction. A state's shares are as the DFT code divides it among the atoms, and another division would give other shares.", "zero_of_the_shifts": "The blank only adds HfO₂ to HfO₂, which should shift nothing, yet its vacuum step lies 0.41 ± 0.05 V from that of the stack with no layer, for an unknown cause. So the zero of these shifts is unsure by about that much, and those from the blank were mostly more negative than the measured ones.", "threshold_shift_of_all_cells_V": {"mean": -0.987, "standard_error": 0.062, "cells": 127, "mean_from_the_stack_with_no_layer": -0.577}, "r2SCAN": {"vacuum_step_hafnia_less_silica_eV": -1.397, "slab_gap_eV": 3.159, "highest_filled_state_shares": {"O": 0.78, "Si": 0.01, "Hf": 0.01, "Bi": 0.2}, "lowest_empty_state_shares": {"O": 0.48, "Si": 0.01, "Hf": 0.08, "Bi": 0.43}, "threshold_shift_V": -0.732, "largest_force_left_eV_per_angstrom": 0.141, "dopants": {"Bi": {"effective_coordination_number": 3.68, "oxygen_bond_angstrom": 2.204, "share_of_its_oxygens_on_Si": 0.35, "share_of_its_oxygens_on_Hf": 0.59}}, "Si_O_Si_bridges": 38, "oxygens_on_one_Si": 20, "O_O_bonds": 0}, "structure_from_the_learned_potentials": {"cell_angstrom": [10.5, 10.5, 31.0], "elements": "O Si O O O O O O O O O O O Si Si Si O O Si Si O O O O Si Si O Si Si O Si O Si O O O O Si O Si Si O O O Si O O O O O Si O O O O O O O Si O Si O Si O O Si Si Si Si O O O O Hf O O O Hf O O O Hf O O Hf O O Hf Hf O O Hf O O O O Hf O O O O Hf Hf O Hf O Hf Hf O Hf O O O Hf O O Hf O O Hf O O O Hf Hf O Hf O O O O Hf Hf O O Hf O O O O O Hf O O O Bi Bi O Bi O O O O O Bi O Bi O Bi O O O O O Bi Bi O Bi Bi Bi Bi O O O", "tags": "100110001110111100110010000011100110110001111101011010011110000111001100121121222111221122211111122121222221211212221121221121112212211221112221111111111111111111111111111111", "positions_angstrom": [[0.586, 6.58, 15.284], [8.002, 7.991, 5.939], [7.133, 3.147, 7.31], [7.886, 6.495, 9.361], [8.943, 7.892, 15.635], [8.863, 3.274, 5.402], [6.727, 7.056, 5.552], [1.797, 2.548, 8.389], [9.019, 7.931, 12.778], [2.172, 5.989, 17.47], [2.687, 5.808, 10.918], [3.029, 1.208, 6.475], [7.477, 3.516, 18.147], [10.177, 7.131, 16.449], [2.049, 6.621, 12.187], [1.909, 7.395, 18.233], [7.755, 9.486, 5.277], [6.931, 1.698, 5.053], [8.225, 7.603, 14.153], [3.117, 8.342, 14.268], [6.109, 5.636, 7.685], [7.339, 0.576, 7.414], [10.48, 3.695, 10.028], [2.779, 5.827, 8.291], [5.842, 5.8, 6.098], [6.678, 1.872, 8.18], [9.803, 2.257, 7.858], [6.895, 0.259, 5.855], [4.693, 9.07, 9.385], [1.799, 9.184, 14.725], [0.201, 2.664, 16.114], [10.271, 7.116, 8.07], [10.006, 3.238, 6.539], [0.673, 7.275, 11.588], [7.868, 5.99, 14.093], [5.298, 10.439, 5.857], [6.917, 8.523, 14.135], [5.922, 1.081, 10.977], [10.113, 4.796, 6.985], [2.876, 5.554, 6.691], [8.895, 7.682, 8.729], [6.859, 1.778, 9.781], [0.088, 2.742, 17.786], [5.132, 10.24, 10.408], [10.001, 8.403, 11.58], [6.84, 0.66, 12.21], [8.03, 8.326, 7.524], [5.081, 5.886, 9.929], [1.516, 6.285, 6.106], [3.622, 1.794, 14.487], [0.574, 0.854, 11.648], [4.183, 9.732, 8.023], [4.862, 2.23, 11.477], [0.881, 2.665, 5.89], [4.234, 6.1, 5.967], [9.332, 8.491, 10.081], [0.495, 8.037, 17.593], [3.521, 8.007, 9.796], [3.51, 6.376, 9.664], [3.01, 3.944, 6.498], [10.464, 6.344, 6.646], [6.355, 4.455, 5.283], [4.367, 0.51, 7.061], [1.904, 5.472, 13.298], [0.377, 1.082, 10.046], [6.294, 6.526, 9.019], [2.219, 2.569, 6.809], [7.271, 3.165, 5.697], [0.341, 2.408, 9.12], [5.949, 8.112, 9.018], [9.401, 7.14, 5.64], [5.075, 1.674, 7.963], [5.217, 9.951, 21.266], [9.102, 10.059, 25.519], [3.977, 7.108, 22.278], [6.662, 0.651, 15.525], [5.601, 8.595, 24.125], [2.28, 5.47, 15.367], [2.102, 0.818, 23.939], [2.102, 3.343, 24.127], [7.352, 0.852, 25.895], [2.622, 0.33, 15.443], [4.214, 9.566, 14.544], [0.85, 4.748, 21.547], [7.351, 7.477, 24.415], [3.85, 6.103, 25.886], [2.131, 0.929, 12.116], [3.752, 3.22, 19.958], [2.102, 10.06, 25.52], [3.853, 8.911, 25.946], [9.1, 0.812, 23.936], [9.428, 5.196, 22.044], [6.962, 7.212, 22.248], [0.348, 2.067, 22.329], [2.478, 10.25, 20.214], [3.568, 4.937, 21.097], [5.641, 1.38, 21.618], [3.852, 0.853, 25.89], [2.102, 8.593, 24.128], [6.197, 5.698, 19.999], [5.602, 6.069, 23.934], [2.167, 6.284, 21.717], [3.851, 2.228, 24.42], [9.101, 3.338, 24.13], [5.602, 4.812, 25.516], [7.348, 3.662, 25.945], [3.85, 7.479, 24.417], [1.942, 0.953, 21.775], [7.35, 8.911, 25.942], [7.396, 3.863, 20.158], [6.489, 3.224, 14.425], [0.353, 3.66, 25.945], [1.654, 7.009, 19.841], [5.602, 10.061, 25.519], [9.103, 8.59, 24.127], [0.349, 6.101, 25.895], [9.155, 1.182, 21.528], [3.734, 1.932, 22.257], [9.105, 6.062, 23.934], [6.546, 8.581, 20.936], [2.096, 6.067, 23.936], [3.852, 3.662, 25.945], [9.298, 3.282, 20.708], [4.292, 9.981, 19.024], [0.351, 7.473, 24.42], [10.275, 2.026, 12.469], [5.524, 5.526, 21.911], [0.291, 10.148, 21.907], [0.352, 8.909, 25.947], [7.351, 6.104, 25.887], [6.127, 10.451, 18.17], [2.101, 4.811, 25.518], [7.35, 2.225, 24.421], [7.452, 4.668, 22.128], [3.116, 8.442, 18.167], [0.352, 2.225, 24.419], [5.601, 3.345, 24.125], [0.223, 7.175, 22.246], [7.435, 1.881, 22.416], [7.323, 1.679, 20.097], [5.604, 0.819, 23.938], [9.102, 4.81, 25.519], [0.349, 0.85, 25.891], [1.877, 2.354, 20.045], [4.209, 3.928, 18.234], [1.143, 0.882, 18.555], [6.422, 4.808, 13.011], [8.21, 9.643, 21.156], [9.995, 4.081, 12.018], [9.796, 0.569, 19.604], [9.55, 5.895, 17.363], [3.472, 0.406, 17.226], [3.512, 7.119, 15.207], [2.993, 7.839, 12.721], [4.897, 6.245, 18.303], [0.859, 1.169, 15.904], [7.843, 1.479, 13.9], [6.418, 6.218, 16.935], [7.931, 4.811, 16.395], [4.068, 4.465, 15.137], [5.506, 8.241, 19.295], [9.028, 5.728, 20.18], [4.588, 1.426, 19.769], [7.935, 3.718, 12.137], [0.208, 4.551, 19.263], [5.919, 9.2, 15.843], [9.212, 2.802, 15.536], [7.81, 1.168, 18.087], [3.17, 2.678, 12.577], [4.881, 2.845, 16.042], [10.147, 8.648, 20.648], [1.266, 3.737, 15.597], [0.003, 9.883, 11.982], [5.556, 3.445, 21.059]]}, "structure_after_r2SCAN": {"cell_angstrom": [10.5, 10.5, 31.0], "elements": "O Si O O O O O O O O O O O Si Si Si O O Si Si O O O O Si Si O Si Si O Si O Si O O O O Si O Si Si O O O Si O O O O O Si O O O O O O O Si O Si O Si O O Si Si Si Si O O O O Hf O O O Hf O O O Hf O O Hf O O Hf Hf O O Hf O O O O Hf O O O O Hf Hf O Hf O Hf Hf O Hf O O O Hf O O Hf O O Hf O O O Hf Hf O Hf O O O O Hf Hf O O Hf O O O O O Hf O O O Bi Bi O Bi O O O O O Bi O Bi O Bi O O O O O Bi Bi O Bi Bi Bi Bi O O O", "tags": "100110001110111100110010000011100110110001111101011010011110000111001100121121222111221122211111122121222221211212221121221121112212211221112221111111111111111111111111111111", "positions_angstrom": [[0.356, 6.422, 14.98], [8.002, 7.991, 5.939], [7.133, 3.147, 7.31], [7.88, 6.502, 9.37], [8.586, 7.664, 15.232], [8.863, 3.274, 5.402], [6.727, 7.056, 5.552], [1.797, 2.548, 8.389], [8.767, 7.885, 12.532], [1.724, 5.873, 17.302], [2.656, 5.748, 10.871], [3.029, 1.208, 6.475], [6.792, 3.374, 17.676], [9.813, 6.936, 16.056], [1.92, 6.476, 12.125], [1.369, 7.3, 17.965], [7.755, 9.486, 5.277], [6.931, 1.698, 5.053], [7.866, 7.366, 13.76], [2.856, 8.278, 14.226], [6.109, 5.636, 7.685], [7.339, 0.576, 7.414], [10.552, 3.574, 10.141], [2.779, 5.827, 8.291], [5.842, 5.8, 6.098], [6.678, 1.872, 8.18], [9.803, 2.257, 7.858], [6.895, 0.259, 5.855], [4.662, 9.051, 9.378], [1.483, 9.09, 14.542], [-0.076, 2.713, 15.677], [10.271, 7.116, 8.07], [10.006, 3.238, 6.539], [0.522, 7.108, 11.561], [7.656, 5.738, 13.638], [5.298, 10.439, 5.857], [6.467, 8.134, 13.744], [5.935, 1.007, 10.934], [10.113, 4.796, 6.985], [2.876, 5.554, 6.691], [8.895, 7.682, 8.729], [6.868, 1.735, 9.769], [-0.664, 2.613, 17.237], [5.062, 10.236, 10.389], [9.929, 8.315, 11.514], [6.849, 0.455, 12.111], [8.03, 8.326, 7.524], [5.077, 5.876, 9.928], [1.516, 6.285, 6.106], [3.234, 1.831, 14.172], [0.6, 0.684, 11.506], [4.183, 9.732, 8.023], [4.949, 2.207, 11.49], [0.881, 2.665, 5.89], [4.234, 6.1, 5.967], [9.339, 8.542, 10.012], [-0.001, 7.903, 17.227], [3.498, 7.989, 9.797], [3.503, 6.362, 9.66], [3.01, 3.944, 6.498], [10.464, 6.344, 6.646], [6.355, 4.455, 5.283], [4.367, 0.51, 7.061], [1.793, 5.261, 13.179], [0.313, 0.955, 9.932], [6.289, 6.53, 9.017], [2.219, 2.569, 6.809], [7.271, 3.165, 5.697], [0.336, 2.367, 9.125], [5.93, 8.108, 9.017], [9.401, 7.14, 5.64], [5.075, 1.674, 7.963], [4.547, 9.816, 20.75], [8.335, 9.904, 25.102], [3.23, 6.962, 21.872], [6.775, 0.309, 15.277], [4.834, 8.44, 23.709], [2.068, 5.356, 15.25], [1.335, 0.663, 23.522], [1.335, 3.188, 23.71], [6.585, 0.697, 25.478], [2.153, 0.36, 15.068], [3.91, 9.537, 14.469], [0.077, 4.596, 21.161], [6.584, 7.321, 23.998], [3.083, 5.948, 25.47], [2.204, 0.691, 11.814], [3.058, 3.153, 19.455], [1.335, 9.905, 25.103], [3.086, 8.756, 25.53], [8.333, 0.657, 23.519], [8.668, 5.133, 21.591], [6.251, 7.064, 21.847], [-0.41, 1.936, 21.894], [1.691, 10.192, 19.747], [2.805, 4.798, 20.667], [4.888, 1.263, 21.204], [3.085, 0.698, 25.473], [1.335, 8.438, 23.711], [5.467, 5.65, 19.608], [4.835, 5.914, 23.517], [1.433, 6.12, 21.338], [3.084, 2.073, 24.003], [8.334, 3.183, 23.714], [4.835, 4.657, 25.099], [6.582, 3.507, 25.528], [3.083, 7.324, 24.0], [1.189, 0.86, 21.342], [6.584, 8.755, 25.525], [6.663, 3.746, 19.706], [6.29, 2.93, 14.201], [-0.414, 3.504, 25.528], [0.99, 7.014, 19.552], [4.836, 9.906, 25.102], [8.336, 8.434, 23.71], [-0.418, 5.946, 25.478], [8.401, 1.032, 21.125], [2.976, 1.787, 21.853], [8.338, 5.907, 23.518], [5.888, 8.423, 20.498], [1.329, 5.912, 23.52], [3.085, 3.507, 25.528], [8.563, 3.106, 20.212], [3.686, 9.942, 18.589], [-0.416, 7.318, 24.004], [10.474, 1.873, 12.433], [4.786, 5.376, 21.494], [-0.401, 9.982, 21.553], [-0.415, 8.754, 25.53], [6.584, 5.948, 25.47], [5.346, 10.551, 17.582], [1.334, 4.656, 25.102], [6.584, 2.07, 24.004], [6.719, 4.508, 21.678], [2.57, 8.353, 17.891], [-0.415, 2.069, 24.002], [4.834, 3.19, 23.708], [-0.562, 7.026, 21.818], [6.684, 1.736, 22.003], [6.572, 1.557, 19.687], [4.837, 0.664, 23.521], [8.335, 4.655, 25.102], [-0.418, 0.695, 25.474], [1.146, 2.29, 19.513], [3.738, 3.79, 17.788], [0.463, 0.702, 18.099], [6.238, 4.352, 12.628], [7.507, 9.498, 20.745], [9.9, 3.915, 12.164], [9.141, 0.428, 19.253], [9.184, 5.675, 16.913], [2.704, 0.447, 16.944], [3.226, 7.096, 15.241], [2.824, 7.689, 12.711], [4.495, 6.278, 17.732], [0.335, 1.147, 15.362], [7.856, 1.336, 13.711], [6.274, 6.327, 16.684], [7.492, 4.753, 15.974], [3.988, 4.528, 15.025], [5.066, 8.226, 18.717], [8.271, 5.528, 19.7], [3.833, 1.337, 19.394], [7.884, 3.302, 11.983], [-0.472, 4.255, 18.904], [5.745, 8.985, 15.532], [9.29, 3.278, 14.684], [7.174, 1.073, 17.678], [3.0, 2.569, 12.194], [4.502, 2.741, 15.817], [9.512, 8.556, 20.206], [1.297, 3.545, 15.659], [0.017, 9.75, 11.954], [4.814, 3.334, 20.628]]}, "run_times": ["melt and quench of 2 cells with the learned potential PET-MAD, 64 runs (174 atoms): 2,103 to 5,799 s each on 4 vCPUs (AMD EPYC, Intel Xeon).", "r²SCAN relaxation, 127 runs (174 atoms): 125 to 728 s each on 16 vCPUs (AMD EPYC, Intel Xeon).", "HSE06 single point, 4 runs (174 atoms): 515 to 901 s each on 16 vCPUs (AMD EPYC)."]}